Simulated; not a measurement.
{"material": "amorphous SiO₂/largely crystalline HfO₂ with an oxide layer of C", "family": "dipole layers between amorphous silica and largely crystalline hafnia", "design": {"dopant": "C", "codopant": null, "share": 50}, "added_cations_1e14_per_cm2": {"C": 7.26}, "method": "Learned potentials made this structure. NEP89 quenched the two films, and PET-MAD relaxed them, and then, with every mass set to 25 u, melted the middle of the stack at 5000 K, held it at 3200 K for 4.5 ps, cooled it to 1400 K in 9 ps and then to 100 K, and relaxed it. r²SCAN at 500 eV (PAW, Γ point, dipole correction) then relaxed it for up to 12 steps, towards 0.12 eV/Å. Atoms tagged 0 stayed where the potentials put them, and those tagged 2 moved as one body. The undoped stacks' and crystalline oxides' values were calculated beforehand in the DFT code, with the same PAW files. A threshold shift is the vacuum step of a blank, which is the same stack with a layer of HfO₂, less this stack's. In trials with C alone, no chain of bonds joined the silica to the hafnia in 12 of 16 cells. The shift of such a cell is that of two separate faces with the oxide between them, and not of a bonded gate stack. About half of the carbon was free CO₂.", "check_against_measurements": "This method missed its check: for six elements, differences between mean shifts were 0.32 V off, where 0.25 was allowed and predicting no change gives 0.44. That supports a large change's direction, and not its size. The other quantities are unchecked. No measured shift was compared for C.", "limits": "There is no silicon channel, gate metal or fixed charge, and the layer was put at the interface by hand. The potentials have no explicit long-range electrostatics. PET-MAD's energies favour large dipoles more than r²SCAN's do, so it probably exaggerates differences between layers. The slab's free faces can set its gap. The melt's height is fixed by an assumed volume for each oxide, which the added thickness mostly repeats.", "note": "This is one small glass. Its step scatters from glass to glass by 0.6 to 1.2 V, depending on the layer, so only the mean of many is a prediction. A state's shares are as the DFT code divides it among the atoms, and another division would give other shares.", "zero_of_the_shifts": "The blank only adds HfO₂ to HfO₂, which should shift nothing, yet its vacuum step lies 0.26 ± 0.05 V from that of the stack with no layer, for an unknown cause. So the zero of these shifts is unsure by about that much, and those from the blank were mostly more negative than the measured ones.", "r2SCAN": {"vacuum_step_hafnia_less_silica_eV": -2.083, "slab_gap_eV": 3.863, "highest_filled_state_shares": {"O": 0.94, "Si": 0.0, "Hf": 0.02, "C": 0.04}, "lowest_empty_state_shares": {"O": 0.43, "Si": 0.0, "Hf": 0.57, "C": 0.0}, "threshold_shift_V": 0.306, "largest_force_left_eV_per_angstrom": 0.634, "dopants": {"C": {"effective_coordination_number": 2.32, "oxygen_bond_angstrom": 1.204, "share_of_its_oxygens_on_Si": 0.0, "share_of_its_oxygens_on_Hf": 0.42}}, "Si_O_Si_bridges": 47, "oxygens_on_one_Si": 2, "O_O_bonds": 0}, "structure_from_the_learned_potentials": {"cell_angstrom": [10.5, 10.5, 31.0], "elements": "O O Si O Si Si Si O O O O Si O O O O O O O Si O Si O Si O Si Si O O Si O Si O O O O O Si O O Si O Si Si O O Si O O O O Si Si O O O Si O Si O O O O O O O O Si O Si Si O O O O O Hf O O Hf Hf Hf O O Hf O O O O O Hf O O Hf Hf Hf Hf O O O O O Hf O Hf O O O Hf O O O O O O O Hf Hf Hf Hf Hf O Hf Hf O O O O O O Hf O O Hf O O O Hf O O Hf O O O O O O O O O O C O C O O O C C C O C C O O C O O", "tags": "101011100100100101101010100100100100001110111010000001001110011101100010112121111111211222211212121111211221211222221111112121111111211112211111111111111111111111111111", "positions_angstrom": [[3.619, 1.389, 10.168], [4.858, 1.587, 7.783], [4.961, 6.82, 9.676], [4.294, 5.002, 6.861], [0.069, 2.602, 11.933], [3.133, 1.806, 11.665], [2.803, 6.873, 13.984], [9.667, 4.363, 6.266], [8.791, 8.791, 8.409], [1.512, 1.91, 11.717], [9.619, 6.216, 7.929], [8.195, 3.984, 6.887], [4.284, 5.742, 10.688], [8.882, 0.385, 5.314], [7.023, 5.058, 6.53], [10.012, 3.399, 10.599], [2.601, 3.229, 6.05], [3.631, 0.529, 12.579], [7.605, 2.436, 10.656], [2.325, 1.642, 6.151], [1.288, 6.261, 13.839], [7.65, 1.052, 6.16], [3.042, 8.358, 13.276], [9.894, 7.629, 8.665], [5.51, 9.068, 12.685], [5.708, 5.776, 7.118], [1.197, 8.036, 6.39], [9.762, 6.014, 12.41], [0.794, 8.129, 7.987], [0.125, 5.529, 6.835], [5.746, 8.094, 10.326], [8.999, 10.402, 8.415], [2.305, 1.253, 7.754], [3.752, 5.764, 13.227], [0.942, 1.291, 5.408], [7.701, 0.554, 7.712], [5.988, 5.991, 8.706], [3.509, 1.893, 8.66], [7.311, 10.266, 11.349], [7.741, 7.65, 11.851], [3.428, 4.952, 11.842], [0.524, 9.231, 5.537], [6.6, 8.779, 11.54], [4.103, 9.612, 13.294], [0.23, 3.723, 13.119], [8.339, 3.732, 8.483], [0.647, 5.272, 12.737], [3.242, 3.494, 8.67], [4.696, 9.592, 7.226], [5.389, 7.23, 6.457], [7.774, 2.646, 6.107], [4.857, 0.524, 6.525], [4.173, 8.086, 7.134], [8.068, 5.213, 10.635], [3.883, 7.493, 8.628], [3.593, 0.827, 5.542], [8.481, 3.723, 10.093], [2.923, 7.015, 15.576], [8.789, 6.546, 11.268], [1.544, 5.079, 7.495], [6.196, 0.616, 5.627], [9.413, 1.461, 12.244], [3.73, 3.324, 11.966], [9.798, 7.313, 10.235], [0.556, 6.672, 5.769], [9.259, 0.501, 9.866], [1.811, 5.088, 11.588], [10.387, 0.167, 5.894], [2.803, 8.039, 6.274], [2.924, 4.26, 7.265], [8.327, 1.016, 11.083], [10.269, 0.291, 7.505], [5.207, 2.856, 22.499], [8.591, 1.024, 22.883], [6.222, 4.544, 23.862], [7.69, 5.114, 17.642], [1.947, 6.29, 24.839], [5.182, 6.302, 22.498], [2.228, 7.17, 19.103], [9.398, 5.584, 18.589], [5.509, 6.222, 20.327], [1.673, 7.385, 17.126], [7.631, 9.648, 21.271], [8.622, 7.946, 22.904], [9.632, 1.042, 24.616], [7.158, 2.352, 21.082], [2.27, 10.037, 19.913], [6.22, 1.044, 23.869], [8.418, 2.792, 24.963], [3.276, 8.042, 24.8], [7.11, 6.296, 23.244], [5.696, 4.368, 16.977], [1.58, 0.45, 14.697], [1.947, 9.788, 24.842], [4.238, 8.065, 23.014], [7.11, 2.793, 23.244], [5.214, 2.811, 20.346], [8.416, 6.286, 24.959], [8.662, 7.619, 18.877], [0.369, 8.829, 17.188], [5.189, 10.187, 18.574], [3.217, 3.593, 18.373], [9.634, 4.542, 24.604], [4.398, 9.918, 14.845], [9.092, 7.923, 20.889], [3.272, 1.04, 24.79], [0.195, 2.784, 23.9], [5.302, 7.536, 18.947], [7.11, 9.794, 23.247], [8.807, 4.312, 22.708], [2.681, 6.3, 22.945], [8.415, 9.788, 24.969], [0.194, 6.289, 23.903], [0.194, 9.788, 23.912], [6.219, 8.044, 23.871], [0.907, 4.537, 25.676], [4.117, 4.507, 22.977], [4.188, 1.067, 22.914], [1.057, 10.163, 21.322], [5.124, 9.189, 16.467], [3.699, 8.79, 19.304], [0.417, 5.854, 17.445], [9.632, 8.042, 24.612], [10.283, 3.584, 21.318], [3.274, 4.544, 24.788], [9.54, 3.102, 16.407], [1.427, 4.571, 21.285], [2.565, 9.934, 22.865], [3.352, 8.765, 17.347], [6.228, 7.628, 15.638], [9.116, 9.333, 17.928], [5.121, 9.773, 22.47], [0.907, 1.042, 25.686], [8.5, 0.824, 20.566], [10.482, 1.52, 21.112], [3.68, 7.654, 21.054], [5.67, 1.891, 18.591], [1.946, 2.789, 24.837], [0.906, 8.036, 25.684], [7.341, 6.535, 21.18], [1.699, 6.539, 21.002], [9.911, 9.652, 20.067], [4.045, 1.376, 20.9], [2.788, 2.796, 23.034], [8.269, 0.507, 18.678], [10.156, 6.233, 20.434], [1.554, 9.926, 10.19], [9.538, 3.807, 19.563], [2.62, 1.122, 16.653], [2.84, 3.986, 16.119], [8.49, 7.417, 15.89], [9.752, 1.979, 16.541], [7.342, 9.108, 16.794], [1.847, 8.842, 10.47], [5.654, 0.73, 16.72], [6.14, 4.614, 19.177], [2.122, 7.756, 10.755], [7.386, 2.104, 14.399], [2.117, 0.775, 15.668], [3.064, 3.785, 17.233], [0.655, 8.173, 21.659], [6.483, 4.681, 17.824], [5.51, 0.813, 17.969], [10.004, 0.851, 16.666], [7.033, 3.138, 14.021], [7.415, 7.953, 16.05], [7.757, 1.066, 14.768], [4.274, 4.605, 20.861]]}, "structure_after_r2SCAN": {"cell_angstrom": [10.5, 10.5, 31.0], "elements": "O O Si O Si Si Si O O O O Si O O O O O O O Si O Si O Si O Si Si O O Si O Si O O O O O Si O O Si O Si Si O O Si O O O O Si Si O O O Si O Si O O O O O O O O Si O Si Si O O O O O Hf O O Hf Hf Hf O O Hf O O O O O Hf O O Hf Hf Hf Hf O O O O O Hf O Hf O O O Hf O O O O O O O Hf Hf Hf Hf Hf O Hf Hf O O O O O O Hf O O Hf O O O Hf O O Hf O O O O O O O O O O C O C O O O C C C O C C O O C O O", "tags": "101011100100100101101010100100100100001110111010000001001110011101100010112121111111211222211212121111211221211222221111112121111111211112211111111111111111111111111111", "positions_angstrom": [[3.603, 1.405, 10.181], [4.858, 1.587, 7.783], [4.98, 6.846, 9.671], [4.294, 5.002, 6.861], [0.098, 2.653, 11.944], [3.161, 1.86, 11.682], [2.89, 6.961, 14.033], [9.667, 4.363, 6.266], [8.791, 8.791, 8.409], [1.545, 1.962, 11.759], [9.619, 6.216, 7.929], [8.195, 3.984, 6.887], [4.316, 5.776, 10.695], [8.882, 0.385, 5.314], [7.023, 5.058, 6.53], [10.047, 3.423, 10.593], [2.601, 3.229, 6.05], [3.684, 0.603, 12.61], [7.635, 2.48, 10.701], [2.325, 1.642, 6.151], [1.377, 6.34, 13.867], [7.65, 1.052, 6.16], [3.119, 8.496, 13.434], [9.894, 7.629, 8.665], [5.541, 9.09, 12.692], [5.708, 5.776, 7.118], [1.197, 8.036, 6.39], [9.818, 6.087, 12.442], [0.794, 8.129, 7.987], [0.125, 5.529, 6.835], [5.771, 8.118, 10.323], [8.999, 10.402, 8.415], [2.305, 1.253, 7.754], [3.809, 5.856, 13.232], [0.942, 1.291, 5.408], [7.701, 0.554, 7.712], [5.988, 5.991, 8.706], [3.509, 1.893, 8.66], [7.339, 10.292, 11.368], [7.771, 7.676, 11.846], [3.472, 5.014, 11.863], [0.524, 9.231, 5.537], [6.628, 8.804, 11.538], [4.205, 9.726, 13.354], [0.259, 3.791, 13.124], [8.339, 3.732, 8.483], [0.705, 5.346, 12.773], [3.242, 3.494, 8.67], [4.696, 9.592, 7.226], [5.389, 7.23, 6.457], [7.774, 2.646, 6.107], [4.857, 0.524, 6.525], [4.173, 8.086, 7.134], [8.126, 5.24, 10.645], [3.883, 7.493, 8.628], [3.593, 0.827, 5.542], [8.514, 3.748, 10.091], [3.12, 7.073, 15.615], [8.832, 6.576, 11.283], [1.544, 5.079, 7.495], [6.196, 0.616, 5.627], [9.461, 1.491, 12.249], [3.768, 3.378, 11.986], [9.842, 7.328, 10.24], [0.556, 6.672, 5.769], [9.248, 0.53, 9.858], [1.857, 5.155, 11.618], [10.387, 0.167, 5.894], [2.803, 8.039, 6.274], [2.924, 4.26, 7.265], [8.356, 1.046, 11.102], [10.269, 0.291, 7.505], [6.267, 3.298, 22.742], [9.669, 1.516, 23.129], [7.281, 4.998, 24.115], [8.657, 5.519, 17.873], [3.006, 6.744, 25.092], [6.231, 6.758, 22.768], [3.163, 7.478, 19.331], [10.274, 5.954, 19.008], [6.54, 6.632, 20.625], [2.426, 7.682, 17.361], [8.686, 10.119, 21.521], [9.671, 8.407, 23.161], [10.691, 1.495, 24.87], [8.178, 2.722, 21.304], [3.338, 10.361, 20.109], [7.279, 1.497, 24.122], [9.477, 3.245, 25.216], [4.336, 8.496, 25.053], [8.169, 6.75, 23.497], [6.612, 4.848, 17.278], [1.916, 0.898, 14.991], [3.006, 10.241, 25.095], [5.275, 8.529, 23.254], [8.17, 3.246, 23.497], [6.231, 3.198, 20.584], [9.475, 6.74, 25.212], [9.598, 8.042, 19.18], [1.217, 9.209, 17.42], [5.782, 10.626, 18.647], [4.379, 3.692, 18.846], [10.693, 4.996, 24.857], [4.648, 10.139, 14.858], [10.166, 8.41, 21.164], [4.332, 1.493, 25.043], [1.255, 3.238, 24.153], [6.315, 7.9, 19.218], [8.17, 10.247, 23.5], [9.851, 4.749, 22.983], [3.736, 6.739, 23.209], [9.475, 10.241, 25.222], [1.254, 6.743, 24.156], [1.253, 10.241, 24.165], [7.279, 8.497, 24.124], [1.966, 4.991, 25.929], [5.182, 4.952, 23.241], [5.253, 1.511, 23.18], [2.167, 10.58, 21.536], [5.674, 9.781, 16.438], [4.629, 9.002, 19.43], [1.212, 6.169, 17.791], [10.692, 8.496, 24.865], [11.342, 3.935, 21.679], [4.334, 4.997, 25.041], [9.17, 2.952, 16.178], [2.427, 4.993, 21.607], [3.651, 10.35, 23.127], [4.249, 8.849, 17.413], [7.049, 8.422, 15.556], [9.885, 9.62, 18.015], [6.191, 10.222, 22.727], [1.966, 1.496, 25.939], [9.596, 1.247, 20.746], [11.589, 1.927, 21.36], [4.698, 8.046, 21.282], [6.678, 2.18, 18.816], [3.005, 3.242, 25.09], [1.965, 8.49, 25.937], [8.392, 6.942, 21.444], [2.711, 6.951, 21.287], [10.982, 10.101, 20.398], [5.03, 1.818, 21.181], [3.845, 3.248, 23.3], [9.376, 0.864, 18.85], [11.183, 6.703, 20.719], [1.34, 9.921, 10.342], [10.502, 4.193, 19.967], [2.991, 1.317, 17.01], [3.881, 4.184, 16.632], [9.228, 8.32, 16.268], [9.493, 1.852, 16.171], [7.789, 9.673, 17.201], [1.798, 8.892, 10.613], [6.09, 1.307, 16.85], [7.175, 5.01, 19.459], [2.249, 7.861, 10.888], [6.766, 3.167, 13.721], [2.46, 1.098, 15.996], [4.177, 3.938, 17.72], [1.736, 8.605, 21.955], [7.45, 5.114, 18.1], [6.184, 1.25, 18.123], [9.849, 0.739, 16.135], [6.557, 4.27, 13.417], [8.052, 8.738, 16.286], [6.985, 2.056, 14.016], [5.304, 5.022, 21.136]]}, "run_times": ["melt and quench of 2 cells with the learned potential PET-MAD, 64 runs (168 atoms): 2,936 to 5,599 s each on 4 vCPUs (AMD EPYC).", "r²SCAN relaxation, 125 runs (168 atoms): 223 to 1,000 s each on 16 vCPUs (AMD EPYC, Intel Xeon).", "HSE06 single point, 3 runs (168 atoms): 396 to 629 s each on 16 vCPUs (AMD EPYC).", "r²SCAN relaxation (168 atoms): 431 s on 16 vCPUs (AMD EPYC)."]}